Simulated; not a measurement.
{"film": "amorphous In–Ga oxide (In:Ga = 1:5)", "defect": "an oxygen vacancy", "series": "Oxygen vacancies in amorphous In–Ga oxide (In:Ga = 1:5), from site to site", "method": "Plane-wave PAW DFT in our DFT code, at the one k-point (¼, ¼, ¼) and at the film's own fixed lattice. r²SCAN found the structures, with the middle of a smooth cutoff at 330 eV in the searches and then at 540 eV. HSE06, DD-PBE0 and HISS are single points at those structures, at 510 eV. DD-PBE0 has 1/ε∞ = 0.298 of exact exchange, by the film's calculated ε∞, and HISS is a double range-separated hybrid. An even number of electrons was relaxed without spin, and then tested for a lower magnetic state in r²SCAN, but in the hybrids only at saddles with a narrow gap. \"HSE06, relaxed\" is no single point, but has each structure converged again in HSE06. At each charge DFT relaxed starting structures about the site, and for a full shell that stayed there a learned potential proposed more. The lowest form at the site was taken, which needn't be the lowest in the cell. Where hops were searched, it then settled, step by step, into any lower minimum that it reaches with its electrons kept, either over less than 0.2 eV or, if that minimum is no hop away, by a way no higher than its lowest hop. Values are for the settled form unless they say otherwise. A vacancy lies at that O site of the perfect film which is left over when all O are matched to those by the least movement, so it can move while trapped electrons stay on some of the same metals. An ionised one often settles at another site, and its main level then includes that move. Annealing, which wasn't done, would let an ionised one find lower sites and the glass close up further about it, and so raise its levels. A formation energy has the Fermi level at the conduction edge, counts O from ½O₂ and H from ½H₂ at rest, and has Kumagai and Oba's correction for a charge's images. A level (q/q′) is the Fermi level at which those charges tie. Levels are counted from the same method's conduction edge in the perfect cell, with its atoms at rest, so a negative one is in the gap and a positive one in the band. That edge is at Γ, from a 2×2×2 mesh. Electrons that spread over more than a quarter of the atoms are the band's, and give no value. Atoms' shares and charges, lengths and harmonic wavenumbers are r²SCAN's. A free energy adds the ideal gas and three modes for each atom that comes or goes, and no other change in the film's vibrations or edges. To see whether the glass itself had relaxed, each full shell's form was undone, with any missing O put back in the best of up to 25 holes. A form one hop away wasn't, and may include such a gain. It's the end of one of the lowest few hops, and others may end lower. In, Ga and Zn count as bonded to O within 2.65, 2.35 and 2.5 Å, and to H within 2.45, 2.2 and 2.25. A bond to O is broken or made if it passes that by 0.15 Å on both sides. Coordinates are in Å from the O, the vacant site, the H or the middle of two H.", "film's_making": "The film is modelled by 8 cubic, periodic and stoichiometric cells of 180 atoms, with no surface and no hydrogen of their own. A learned potential cooled each from a melt, at 10 K/ps from 1,900 to 700 K, at no pressure. r²SCAN relaxed the cells to zero pressure, though a cube keeps a shear stress of about 1 GPa, and aged them: it put a vacancy (neutral, and +2) or a proton at each O, or a hydride beside each metal atom, relaxed, undid that and relaxed again, and kept any form that was over 0.04 eV lower with no O–O or metal–metal bond. A wider search can still find lower ones. A sputtered or ALD film isn't made so, and its structure may differ.", "known_errors": "At 34 sites r²SCAN's search was repeated with twice the effort and another seed. Of their 60 forms, 49 kept their energy within 0.05 eV. Seven came out lower, by up to 0.4 eV (about 30% of r²SCAN's gap), and four higher, by up to 0.75. Forms in five compositions were relaxed again in cells eight times as large, in r²SCAN at the lower cutoff and with no new search. Some bare vacancies then gave their electrons to the band, and fell by 0.4 to 1.5 eV (30% of r²SCAN's gap or more), so the small cell can hold forms that a film wouldn't. They were all three neutral ones whose filled level lay within 0.3 eV of the conduction edge, three of 13 from there to 0.7, and seven of nine at +1 within 0.6, but none of 13 deeper forms. With electrons kept at the defect, 39 levels moved by 0.05 eV (root mean square; 4% of that gap), and 81 formation energies by 0.06, but 20 others, in which more than five atoms move over 0.5 Å, by 0.18 (15%). At the same structures, 16 r²SCAN levels differed in VASP by 0.04 eV, and 40 formation energies by 0.07 (root mean squares; 3 and 5% of the gap). From each method's conduction edge, 29 levels lay on average 0.57 eV higher in r²SCAN than in the RPA with G₀W₀'s edge, and 0.40 higher in HSE06 (19 and 14% of G₀W₀'s gap). DD-PBE0's and HISS's differed from the RPA's by 2 and 5% of it (root mean squares), though their gaps are 17% wider. Where the ionised vacancy barely stays at its site, how far it settles depends on the search. ", "lab_check": "We found no measured thermodynamic level or formation energy of this defect in an amorphous film, so those and their trends with composition are unchecked. In crystalline ZnO, each method makes the vacancy deep, with no stable +1 charge, as is observed. Its filled level's depth there was 32% (1.0 eV) less than its absorption peak's energy in HSE06, which misses our bar of 0.8 eV, and 9 to 11% less in DD-PBE0 and HISS. With no bar set, 53 neutral vacancies' filled levels in amorphous InGaZnO₄ were compared with the mean optical depths of states in two sorts of transistor, which were put down to vacancies only by comparison with DFT. On average HSE06's were 17 and 31% too shallow, DD-PBE0's 36 and 13% too deep, and HISS's within 15%. HSE06's gap of amorphous InGaZnO₄ is 21% under measured ones, and DD-PBE0's and HISS's are 8 to 9% over.", "cell": {"atoms": "In12 Ga60 O108", "side_Å": 12.97, "film's_density_g/cm³": 5.5}, "site": "cell 1, site 114 (Ga3), an O that was chosen at random, apart from its cell's others", "that_O_in_the_perfect_film": {"its_metals_(and_how_many_O_each_has)": "Ga at 1.84 Å (4 O), Ga at 1.90 Å (5 O), Ga at 1.98 Å (6 O)", "Bader_charge_e": -1.32, "electron's_potential_energy_over_the_mean_at_O_eV": 0.18, "atoms_within_3.5_Å_xyz": "O 0.00 0.00 0.00; Ga 1.28 -0.38 -1.28; Ga 0.22 0.06 1.89; Ga -1.37 0.76 -1.22; O -0.03 -0.05 -2.62; O 1.81 1.17 1.61; O -2.22 -0.95 -1.22; Ga -0.81 -2.12 -1.50; O 1.03 -2.20 -1.37; O -0.54 2.41 -1.31; O -1.57 0.36 2.39; O 0.43 -1.89 2.15; O -2.64 1.65 -0.01; Ga 1.76 2.82 0.77; O 2.99 -0.02 -1.66"}, "cell's_gap_eV": {"r²SCAN": 2.09, "HSE06": 3.2, "DD-PBE0": 4.38, "HISS": 4.18, "HSE06, relaxed": 3.23}, "calculated_static_permittivity_in_the_correction": 11.8, "charges": [{"charge": "+2", "starting_structures": "29, of which 3 went to another place or bonding", "film's_change": {"furthest_move": "Ga by 1.37 Å", "move_over_0.5_Å": "1 Ga, 9 O and 1 In", "bonds_broken": "2 In–O and 5 Ga–O", "bonds_made": "2 In–O and 5 Ga–O"}, "atoms_within_3.5_Å_xyz": "O 1.19 0.56 0.69; Ga 1.48 -0.41 -0.90; O -0.03 -0.26 -1.99; Ga 0.14 -0.05 2.03; Ga -1.46 0.82 -1.45; Ga -0.74 -1.98 -1.38; O -2.23 -0.89 -0.88; O 1.05 -2.22 -0.77; O -0.40 2.32 -1.16; O -1.63 0.27 2.31; O 0.33 -1.91 2.26; O -2.64 1.66 -0.10; Ga 1.74 2.61 0.79; O 2.18 2.51 -1.04; O 0.10 3.16 1.47", "formation_energy_eV": {"r²SCAN": 2.82, "HSE06": 3.1, "DD-PBE0": 4.16, "HISS": 4.17, "HSE06, relaxed": 3.14}, "of_which_the_images'_correction_in_r²SCAN_eV": 0.25}, {"charge": "+1", "starting_structures": "3, of which 1 gave electrons to the conduction band", "trapped_electrons": {"of_the_highest_filled_level": "Ga with 3 O has 38% (and gains 0.54 e)"}, "film's_change": {"furthest_move": "Ga by 0.32 Å"}, "trapped_electrons'_Kohn–Sham_level_eV": {"r²SCAN": -0.9, "HSE06": -1.45, "DD-PBE0": -2.49, "HISS": -2.06, "HSE06, relaxed": -1.53}, "formation_energy_eV": {"r²SCAN": 4.75, "HSE06": 4.88, "DD-PBE0": 5.49, "HISS": 5.71, "HSE06, relaxed": 4.91}, "of_which_the_images'_correction_in_r²SCAN_eV": 0.13}, {"charge": "0", "starting_structures": "31, of which 6 gave electrons to the conduction band", "trapped_electrons": {"of_the_highest_filled_level": "Ga with 3 O has 18% (and gains 0.65 e), Ga with 3 O has 17% (and gains 0.60 e)", "closest_of_those_metals": "Ga–Ga at 2.57 Å, against 3.36 in the perfect film"}, "film's_change": {"furthest_move": "O by 1.04 Å", "move_over_0.5_Å": "2 O", "bonds_broken": "2 Ga–O", "bonds_made": "3 Ga–O"}, "atoms_within_3.5_Å_xyz": "Ga 0.20 0.02 1.43; Ga 1.19 -0.31 -0.92; Ga -1.53 0.85 -1.49; O -0.08 -0.10 -2.48; O -0.41 2.26 -1.07; O -2.15 -0.87 -1.08; Ga -0.76 -2.03 -1.57; O -1.50 0.34 2.24; O 1.06 -2.16 -1.32; O 1.69 1.16 1.86; O 0.53 -1.71 2.28; O -2.70 1.69 -0.11; O 2.87 0.01 -1.59; O -1.21 -3.13 -0.04; Ga 1.76 2.80 0.90", "trapped_electrons'_Kohn–Sham_level_eV": {"r²SCAN": -1.73, "HSE06": -2.49, "DD-PBE0": -3.56, "HISS": -3.19, "HSE06, relaxed": -2.51}, "formation_energy_eV": {"r²SCAN": 4.0, "HSE06": 3.84, "DD-PBE0": 3.96, "HISS": 4.29, "HSE06, relaxed": 3.84}}], "level_(+2/0)_from_the_conduction_edge_eV": {"r²SCAN": 0.59, "HSE06": 0.37, "DD-PBE0": -0.1, "HISS": 0.06, "HSE06, relaxed": 0.35}, "stable_charge_at_the_conduction_edge,_before_any_hop": {"r²SCAN": "+2", "HSE06": "+2", "DD-PBE0": "0", "HISS": "+2", "HSE06, relaxed": "+2"}, "those_methods_agree_on_it": false, "levels_with_every_charge_at_the_chosen_site_eV": {"(+2/+1)": {"r²SCAN": 1.93, "HSE06": 1.78, "DD-PBE0": 1.33, "HISS": 1.54, "HSE06, relaxed": 1.76}, "(+1/0)": {"r²SCAN": -0.75, "HSE06": -1.04, "DD-PBE0": -1.52, "HISS": -1.42, "HSE06, relaxed": -1.06}}, "correlation_energy_U_there,_the_second_electron's_level_less_the_first's_eV": {"r²SCAN": -2.69, "HSE06": -2.82, "DD-PBE0": -2.85, "HISS": -2.96, "HSE06, relaxed": -2.83}, "notes": ["At charge +2, it settled further once its search was pooled with another in this cell.", "At charge +2, the film doesn't go back once the defect is undone, but in r²SCAN stays 0.42 eV over where it began.", "At charge 0, the film doesn't go back once the defect is undone, but in r²SCAN stays 0.09 eV over where it began."], "note_on_the_runs": "A run of rough relaxations has up to four, with the time of all and the steps of the longest.", "run_times": ["rough r²SCAN relaxations of a search, in our DFT code, 41 runs (179 to 180 atoms): 88 to 3,026 s each on 4 vCPUs (AMD EPYC, AMD EPYC 9755, Intel Xeon).", "relaxations with a learned potential, and not DFT, 2 runs (179 atoms): 4 to 6 s each on one shared H100.", "r²SCAN relaxation and single point, in our DFT code, 5 runs (179 to 180 atoms): 256 to 891 s each on 8 vCPUs (AMD EPYC 9755, Intel Xeon).", "single points in HSE06, DD-PBE0, HISS, with the search for lower states, in our DFT code, 3 runs (179 atoms): 40 to 118 s each on one H100.", "HSE06 relaxation and single point, in our DFT code, 3 runs (179 atoms): 22 to 59 s each on one H100.", "the molecule O₂ in each method, in our DFT code (2 atoms): 52 s on one H200.", "r²SCAN force constants by finite differences, in our DFT code (180 atoms): 325 s on 8 vCPUs (Intel Xeon).", "rough r²SCAN relaxations of a search, in our DFT code (180 atoms): 7 s on one H200.", "r²SCAN relaxation and single point, in our DFT code (180 atoms): 11 s on one H200.", "single points in HSE06, DD-PBE0, HISS, with the search for lower states, in our DFT code (180 atoms): 41 s on one H200.", "HSE06 relaxation and single point, in our DFT code (180 atoms): 24 s on one H200.", "single points in r²SCAN, HSE06, DD-PBE0, HISS, with the search for lower states, in our DFT code (180 atoms): 135 s on one H200.", "single points in HSE06, with the search for lower states, in our DFT code (180 atoms): 35 s on one H200."]}